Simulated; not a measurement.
{"formula": "MoO(AsF6)F3", "space_group": "P2_1/c", "property": "refractive index and optical absorption", "method": {"name": "r²SCAN+rVV10 by independent particles, moved to HSE06's gap, without excitons, local fields, phonons or spin–orbit coupling", "program": "dft", "known_error": "In our tests on 54 crystals with direct gaps over 1.2 eV, it missed the refractive index measured below the gap by 3% on average, while Abbe numbers were about a quarter too high, and absorption near the edge was often only half the measured."}, "notes": ["Local fields would lower the index and the absorption most for light polarised perpendicular to its chains.", "The onsets share the error of HSE06's gap. In our tests on 35 oxides of early transition metals to which it gave over 4 eV, HSE06's gap was always wider than the measured one, mostly an edge of absorption, by 1.0 eV on average.", "Coordinates of k are in the reciprocal axes of the conventional cell.", "The remaining notes are on the crystal's structure and ground state.", "In a wide-gap oxide of Ti, V, Nb, Ta, Mo or W, the gap in r²SCAN+rVV10 is typically 0 to 15% below the measured edge of absorption, by our tests."], "caution": "Some of these results are doubtful; see the notes after them.", "values": {"refractive_index_at_long_wavelengths": 1.58, "electronic_permittivity": 2.51, "refractive_index_at_589_nm": 1.6, "refractive_index_at_589_nm_by_polarisation": {"along b": 1.58, "at 8° from c": 1.59, "nearly perpendicular to the bc plane": 1.64}, "birefringence_at_long_wavelengths": 0.057, "birefringence_at_589_nm": 0.06, "abbe_number": 48, "onset_of_direct_absorption_at_1_per_μm_eV": 6.03, "onset_above_band_gap_eV": 0.45, "onset_of_direct_absorption_at_10_per_μm_eV": 6.82, "direct_absorption_at_589_nm_per_μm": 0, "efficiency_of_an_ideal_solar_cell_0.5_μm_thick_by_direct_absorption_percent": 0.0}, "structure": {"cell": {"a": 7.089, "b": 9.907, "c": 11.312, "beta": 126.25}, "sites": [["Mo", "4e", 0.0223, 0.1849, 0.1647], ["As", "4e", 0.3931, 0.0102, 0.6897], ["O", "4e", 0.2434, 0.746, 0.4196], ["F", "4e", 0.0133, 0.5134, 0.2979], ["F", "4e", 0.0325, 0.142, 0.0118], ["F", "4e", 0.173, 0.2507, 0.3496], ["F", "4e", 0.1683, 0.1391, 0.6498], ["F", "4e", 0.1918, 0.6111, 0.1505], ["F", "4e", 0.2826, 0.0179, 0.5089], ["F", "4e", 0.4039, 0.115, 0.2793], ["F", "4e", 0.4182, 0.6385, 0.7718], ["F", "4e", 0.4917, 0.0088, 0.8691]], "relaxed_in": "r²SCAN+rVV10", "starting_structure": "a guess, made by putting other elements into another crystal's structure, and relaxing or resizing it with learned potentials"}, "ground_state": {"method": "r²SCAN+rVV10", "program": "dft", "energy_above_hull_meV_per_atom": 0, "magnetic_order": "none"}, "notes_on_the_results": {"notes": ["Every transition is moved up by 1.59 eV, which makes the least direct gap 5.58 eV, as in HSE06. That is also its band gap.", "The transition across r²SCAN+rVV10's least direct gap, at the zone-boundary point k = (0.5, 0, 0), is forbidden or nearly so: its Kane energy 2|p|²/m is under 0.01 eV. The first transition at that point whose mean Kane energy is 1 eV or more lies 1.46 eV higher.", "Direct absorption that is under 1 per μm, but can still matter in a thick piece, begins at the least direct gap of 5.58 eV.", "Some polarisation reaches 1 per μm at 5.61 eV, but from 5.76 to 6.01 eV none does, and only at 6.04 eV do they all. The first polarisation lies at 11° from c and the last at 9° from c, 20° apart. In between, the strongest absorption falls back to 0.00 per μm, at 5.88 eV.", "Up to 13 eV, the mean ε₂, smoothed by 0.1 eV, has 6 peaks, of which the lowest in energy and the most prominent are 2.8 at 7.2 eV, 3.8 at 7.7 eV, 2.3 at 9.0 eV and 2.8 at 11.7 eV.", "A weaker band lies below the main absorption, and the onset at 1 per μm may be either's."]}, "run_times": {"this_property": ["HSE06 single point with band energies (48 atoms, 12 k-points, bands at 6 k-points): 51 s on 16 vCPUs (AMD EPYC).", "r²SCAN+rVV10 single point with independent-particle optics (48 atoms, 36 k-points, 355 bands, k·p interpolation between the k-points): 97 s on 16 vCPUs (AMD EPYC).", "r²SCAN+rVV10 single point with independent-particle optics (48 atoms, 36 k-points, 1 k-point for the optics, 101 empty bands): 49 s on 16 vCPUs (AMD EPYC).", "Together these used 53 vCPU-minutes."]}}